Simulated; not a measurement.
{"material": "amorphous SiO₂/largely crystalline HfO₂ with an oxide layer of 75% Ta and 25% Sn", "family": "dipole layers between amorphous silica and largely crystalline hafnia", "design": {"dopant": "Ta", "codopant": "Sn", "share": 25}, "added_cations_1e14_per_cm2": {"Sn": 1.81, "Ta": 5.44}, "method": "Learned potentials made this structure. NEP89 quenched the two films, and PET-MAD relaxed them, and then, with every mass set to 25 u, melted the middle of the stack at 5000 K, held it at 3200 K for 4.5 ps, cooled it to 1400 K in 9 ps and then to 100 K, and relaxed it. r²SCAN at 500 eV (PAW, Γ point, dipole correction) then relaxed it for up to 12 steps, towards 0.12 eV/Å. Atoms tagged 0 stayed where the potentials put them, and those tagged 2 moved as one body. The undoped stacks' and crystalline oxides' values were calculated beforehand in the DFT code, with the same PAW files. A threshold shift is the vacuum step of a blank, which is the same stack with a layer of HfO₂, less this stack's.", "check_against_measurements": "This method missed its check: for six elements, differences between mean shifts were 0.32 V off, where 0.25 was allowed and predicting no change gives 0.44. That supports a large change's direction, and not its size. The other quantities are unchecked. No measured shift was compared for Sn.", "limits": "There is no silicon channel, gate metal or fixed charge, and the layer was put at the interface by hand. The potentials have no explicit long-range electrostatics. PET-MAD's energies favour large dipoles more than r²SCAN's do, so it probably exaggerates differences between layers. The slab's free faces can set its gap. The melt's height is fixed by an assumed volume for each oxide, which the added thickness mostly repeats.", "note": "This is one small glass. Its step scatters from glass to glass by 0.6 to 1.2 V, depending on the layer, so only the mean of many is a prediction. A state's shares are as the DFT code divides it among the atoms, and another division would give other shares.", "zero_of_the_shifts": "The blank only adds HfO₂ to HfO₂, which should shift nothing, yet its vacuum step lies 0.26 ± 0.05 V from that of the stack with no layer, for an unknown cause. So the zero of these shifts is unsure by about that much, and those from the blank were mostly more negative than the measured ones. This layer's mean shift is negative from the blank and positive from the stack with no layer, so the calculation doesn't show which way it moves a threshold.", "threshold_shift_of_all_cells_V": {"mean": -0.155, "standard_error": 0.073, "cells": 118, "mean_from_the_stack_with_no_layer": 0.145}, "r2SCAN": {"vacuum_step_hafnia_less_silica_eV": -1.921, "slab_gap_eV": 3.826, "highest_filled_state_shares": {"Si": 0.0, "O": 0.95, "Hf": 0.02, "Ta": 0.01, "Sn": 0.02}, "lowest_empty_state_shares": {"Si": 0.0, "O": 0.41, "Hf": 0.07, "Ta": 0.41, "Sn": 0.1}, "threshold_shift_V": 0.126, "largest_force_left_eV_per_angstrom": 0.065, "dopants": {"Sn": {"effective_coordination_number": 4.56, "oxygen_bond_angstrom": 2.002, "share_of_its_oxygens_on_Si": 0.1, "share_of_its_oxygens_on_Hf": 0.6}, "Ta": {"effective_coordination_number": 4.85, "oxygen_bond_angstrom": 1.94, "share_of_its_oxygens_on_Si": 0.19, "share_of_its_oxygens_on_Hf": 0.63}}, "Si_O_Si_bridges": 44, "oxygens_on_one_Si": 8, "O_O_bonds": 0}, "structure_from_the_learned_potentials": {"cell_angstrom": [10.5, 10.5, 30.0], "elements": "Si O O Si O O Si O O O O O O O O O O O Si Si O Si O O O O Si Si O O Si O O Si Si O Si O Si Si O O O O Si Si O O O O O O O Si Si O O O Si Si Si O O Si O O O Si O O O Si O O O O Hf O O O O Hf O O O O Hf O O O O O O Hf O Hf O O Hf O O O O Hf Hf Hf Hf Hf O Hf Hf Hf Hf O Hf Hf Hf O Hf O O O O Hf O Hf O O O O O O O O O O Hf O O Hf O Hf O O O O O O Ta O Ta Sn O O O O Ta O O O O O O O Ta Sn Ta Ta O O O", "tags": "001001101000110110010000100110111011001001111000011011011100100101110101111211211112112222121222212212221121211121221122111221112212122211222112111111111111111111111111111", "positions_angstrom": [[9.808, 4.388, 6.244], [6.827, 3.411, 8.037], [8.822, 6.664, 12.328], [0.954, 9.727, 6.691], [6.502, 7.398, 5.695], [2.656, 4.505, 13.361], [3.071, 4.57, 9.499], [2.878, 5.903, 8.6], [8.561, 7.644, 10.013], [0.759, 0.532, 5.705], [5.803, 4.938, 6.247], [9.678, 7.114, 7.699], [5.095, 7.032, 10.005], [0.994, 1.442, 11.108], [9.866, 4.404, 7.858], [2.796, 7.397, 12.277], [9.032, 1.5, 12.304], [4.779, 7.23, 7.532], [6.358, 0.833, 6.679], [9.877, 1.63, 10.911], [8.28, 4.0, 5.849], [10.03, 7.358, 6.136], [0.396, 3.266, 5.751], [7.738, 0.859, 7.578], [6.326, 4.725, 10.216], [0.888, 8.255, 6.01], [6.811, 3.658, 6.441], [2.107, 8.272, 11.072], [3.059, 0.89, 9.427], [4.859, 0.7, 7.395], [10.456, 4.241, 9.393], [4.454, 5.405, 14.723], [5.099, 3.58, 12.642], [3.263, 0.778, 7.829], [5.834, 3.474, 9.317], [3.797, 5.07, 10.906], [3.914, 7.117, 8.875], [10.159, 9.804, 7.713], [5.223, 2.132, 11.871], [6.037, 6.415, 6.89], [4.265, 3.652, 8.856], [2.618, 9.54, 17.338], [5.817, 2.223, 10.347], [1.583, 3.924, 9.519], [4.124, 4.031, 13.874], [0.844, 1.93, 6.556], [7.196, 6.24, 8.049], [6.655, 10.052, 5.698], [10.175, 5.834, 5.569], [6.034, 1.274, 16.447], [10.162, 5.592, 10.229], [2.39, 1.992, 7.119], [2.859, 8.154, 9.613], [2.501, 0.82, 10.956], [7.415, 8.677, 6.092], [2.316, 9.81, 11.487], [9.678, 3.093, 10.23], [3.703, 1.523, 11.826], [9.21, 0.554, 8.225], [8.287, 7.394, 8.467], [7.822, 1.411, 13.403], [6.299, 2.237, 5.834], [8.869, 8.301, 5.448], [7.461, 6.449, 13.208], [10.222, 1.77, 7.756], [6.106, 6.248, 12.298], [6.372, 1.323, 12.665], [5.332, 5.754, 10.964], [7.6, 8.695, 7.734], [9.212, 0.564, 9.847], [2.43, 9.941, 7.359], [9.682, 6.937, 10.974], [2.668, 2.517, 20.328], [0.385, 7.705, 18.944], [6.235, 0.2, 20.994], [6.205, 9.009, 24.541], [2.495, 3.504, 18.594], [1.208, 10.478, 18.974], [2.707, 9.012, 24.543], [4.721, 5.302, 18.858], [7.921, 2.66, 18.736], [1.101, 0.593, 16.888], [2.918, 1.87, 17.241], [4.452, 6.606, 22.538], [4.597, 10.127, 19.116], [3.456, 4.365, 16.963], [4.45, 2.608, 24.115], [9.704, 6.57, 24.5], [0.954, 9.331, 22.73], [2.704, 3.757, 24.552], [2.601, 7.933, 20.567], [6.201, 1.315, 24.486], [7.932, 5.284, 18.941], [2.704, 10.446, 23.009], [0.946, 1.36, 22.53], [6.206, 10.446, 23.013], [4.45, 1.356, 22.529], [7.794, 9.02, 16.83], [9.705, 10.45, 23.016], [9.705, 9.014, 24.547], [9.677, 5.702, 20.786], [4.455, 9.329, 22.724], [7.954, 1.359, 22.533], [4.456, 7.862, 24.119], [9.665, 3.982, 18.921], [6.267, 3.995, 19.218], [0.951, 2.608, 24.12], [4.347, 6.642, 20.303], [6.199, 3.757, 24.542], [7.798, 6.685, 20.4], [7.931, 1.352, 20.417], [8.033, 2.132, 16.556], [7.957, 7.862, 24.12], [6.2, 5.458, 20.882], [6.202, 5.197, 23.018], [2.702, 5.198, 23.025], [4.575, 1.343, 20.431], [9.711, 2.77, 20.524], [0.954, 7.864, 24.124], [9.702, 1.318, 24.49], [6.24, 2.684, 20.72], [2.8, 0.084, 20.865], [9.275, 6.639, 16.648], [9.704, 5.2, 23.026], [7.957, 6.608, 22.537], [1.073, 6.458, 20.361], [9.643, 0.234, 20.88], [3.741, 7.536, 18.447], [7.955, 4.082, 22.732], [7.958, 9.331, 22.727], [2.761, 5.39, 20.86], [2.704, 6.569, 24.496], [2.105, 0.25, 15.162], [2.7, 1.315, 24.48], [0.953, 4.084, 22.738], [6.207, 6.567, 24.49], [4.354, 6.192, 16.878], [8.242, 8.208, 19.104], [4.449, 4.08, 22.727], [7.952, 2.611, 24.119], [9.701, 3.759, 24.552], [0.829, 1.404, 20.391], [9.704, 1.207, 16.606], [0.95, 6.611, 22.542], [1.014, 4.968, 18.912], [9.016, 3.941, 16.856], [0.711, 2.49, 18.461], [6.023, 7.889, 19.952], [6.454, 9.155, 18.438], [6.25, 3.844, 16.944], [2.831, 9.319, 19.212], [3.531, 9.485, 15.577], [5.392, 9.151, 16.77], [4.202, 2.744, 14.857], [7.855, 10.488, 14.272], [6.273, 6.594, 16.802], [4.681, 2.547, 16.66], [7.651, 5.286, 14.297], [7.314, 0.221, 18.752], [7.188, 7.797, 14.123], [5.078, 9.679, 14.351], [0.963, 6.49, 14.358], [3.35, 7.478, 15.461], [7.915, 2.493, 14.586], [6.739, 9.27, 15.141], [7.742, 5.381, 16.254], [2.619, 6.382, 13.888], [9.597, 8.164, 17.59], [4.713, 2.645, 18.737], [0.117, 9.289, 16.619], [0.511, 7.874, 11.093]]}, "structure_after_r2SCAN": {"cell_angstrom": [10.5, 10.5, 30.0], "elements": "Si O O Si O O Si O O O O O O O O O O O Si Si O Si O O O O Si Si O O Si O O Si Si O Si O Si Si O O O O Si Si O O O O O O O Si Si O O O Si Si Si O O Si O O O Si O O O Si O O O O Hf O O O O Hf O O O O Hf O O O O O O Hf O Hf O O Hf O O O O Hf Hf Hf Hf Hf O Hf Hf Hf Hf O Hf Hf Hf O Hf O O O O Hf O Hf O O O O O O O O O O Hf O O Hf O Hf O O O O O O Ta O Ta Sn O O O O Ta O O O O O O O Ta Sn Ta Ta O O O", "tags": "001001101000110110010000100110111011001001111000011011011100100101110101111211211112112222121222212212221121211121221122111221112212122211222112111111111111111111111111111", "positions_angstrom": [[9.808, 4.388, 6.244], [6.827, 3.411, 8.037], [8.833, 6.546, 12.275], [0.954, 9.727, 6.691], [6.502, 7.398, 5.695], [2.628, 4.12, 13.137], [3.066, 4.56, 9.482], [2.878, 5.903, 8.6], [8.551, 7.619, 10.015], [0.759, 0.532, 5.705], [5.803, 4.938, 6.247], [9.678, 7.114, 7.699], [5.094, 6.994, 9.996], [1.038, 1.4, 11.084], [9.866, 4.404, 7.858], [2.746, 7.256, 12.196], [9.111, 1.415, 12.274], [4.779, 7.23, 7.532], [6.358, 0.833, 6.679], [9.93, 1.593, 10.882], [8.28, 4.0, 5.849], [10.03, 7.358, 6.136], [0.396, 3.266, 5.751], [7.738, 0.859, 7.578], [6.32, 4.656, 10.216], [0.888, 8.255, 6.01], [6.811, 3.658, 6.441], [2.082, 8.214, 11.046], [3.067, 0.844, 9.421], [4.859, 0.7, 7.395], [10.469, 4.212, 9.375], [4.423, 5.031, 14.52], [5.182, 3.392, 12.468], [3.263, 0.778, 7.829], [5.829, 3.43, 9.292], [3.789, 5.044, 10.9], [3.914, 7.117, 8.875], [10.159, 9.804, 7.713], [5.291, 1.939, 11.724], [6.037, 6.415, 6.89], [4.265, 3.652, 8.856], [2.563, 9.089, 17.018], [5.838, 2.093, 10.2], [1.592, 3.895, 9.485], [4.104, 3.685, 13.648], [0.844, 1.93, 6.556], [7.196, 6.24, 8.049], [6.655, 10.052, 5.698], [10.175, 5.834, 5.569], [6.01, 0.767, 16.059], [10.198, 5.57, 10.196], [2.39, 1.992, 7.119], [2.855, 8.147, 9.597], [2.519, 0.731, 10.942], [7.415, 8.677, 6.092], [2.306, 9.736, 11.494], [9.713, 3.062, 10.229], [3.768, 1.362, 11.784], [9.21, 0.554, 8.225], [8.287, 7.394, 8.467], [7.848, 1.232, 13.275], [6.299, 2.237, 5.834], [8.869, 8.301, 5.448], [7.477, 6.29, 13.13], [10.222, 1.77, 7.756], [6.089, 6.176, 12.269], [6.438, 1.098, 12.478], [5.329, 5.704, 10.933], [7.6, 8.695, 7.734], [9.233, 0.537, 9.84], [2.43, 9.941, 7.359], [9.682, 6.893, 10.942], [2.666, 2.031, 20.002], [0.432, 7.353, 18.649], [6.218, -0.344, 20.618], [6.165, 8.504, 24.193], [2.499, 3.09, 18.302], [1.139, 10.045, 18.625], [2.667, 8.507, 24.195], [4.598, 4.772, 18.574], [7.909, 2.263, 18.484], [1.07, 0.182, 16.561], [2.89, 1.413, 16.927], [4.412, 6.102, 22.191], [4.5, 9.625, 18.825], [3.437, 3.873, 16.639], [4.41, 2.104, 23.767], [9.664, 6.066, 24.152], [0.914, 8.826, 22.382], [2.664, 3.252, 24.204], [2.581, 7.458, 20.305], [6.161, 0.811, 24.138], [7.855, 4.863, 18.601], [2.664, 9.941, 22.661], [0.906, 0.856, 22.182], [6.166, 9.942, 22.665], [4.41, 0.851, 22.181], [7.75, 8.638, 16.625], [9.665, 9.946, 22.668], [9.665, 8.509, 24.2], [9.642, 5.217, 20.401], [4.415, 8.824, 22.376], [7.914, 0.855, 22.186], [4.416, 7.358, 23.771], [9.661, 3.576, 18.66], [6.21, 3.521, 18.929], [0.911, 2.104, 23.772], [4.29, 6.163, 19.989], [6.159, 3.252, 24.194], [7.74, 6.236, 20.06], [7.909, 0.896, 20.091], [7.993, 1.7, 16.356], [7.917, 7.358, 23.772], [6.155, 4.977, 20.551], [6.162, 4.692, 22.671], [2.662, 4.693, 22.677], [4.526, 0.845, 20.086], [9.689, 2.315, 20.24], [0.914, 7.36, 23.777], [9.662, 0.813, 24.142], [6.183, 2.181, 20.418], [2.714, -0.406, 20.526], [9.248, 6.24, 16.448], [9.664, 4.696, 22.678], [7.917, 6.104, 22.19], [1.045, 6.015, 20.022], [9.606, -0.242, 20.526], [3.63, 7.043, 18.153], [7.915, 3.578, 22.385], [7.918, 8.827, 22.379], [2.706, 4.897, 20.528], [2.664, 6.065, 24.148], [2.058, -0.193, 14.841], [2.66, 0.81, 24.133], [0.913, 3.579, 22.39], [6.167, 6.062, 24.142], [4.309, 5.729, 16.597], [8.226, 7.836, 18.884], [4.409, 3.575, 22.38], [7.912, 2.106, 23.772], [9.661, 3.255, 24.204], [0.794, 0.955, 20.05], [9.686, 0.822, 16.34], [0.91, 6.107, 22.194], [1.011, 4.564, 18.569], [9.009, 3.523, 16.629], [0.698, 2.092, 18.188], [5.969, 7.381, 19.608], [6.405, 8.764, 18.2], [6.22, 3.343, 16.686], [2.716, 8.822, 18.895], [3.48, 9.041, 15.273], [5.354, 8.722, 16.544], [4.189, 2.335, 14.545], [7.89, 10.309, 14.127], [6.219, 6.106, 16.62], [4.647, 2.073, 16.338], [7.653, 5.044, 14.116], [7.254, -0.114, 18.378], [7.234, 7.61, 14.068], [5.039, 9.334, 14.108], [0.9, 6.08, 14.107], [3.277, 7.056, 15.218], [7.844, 2.31, 14.46], [6.699, 9.116, 14.973], [7.73, 4.952, 16.061], [2.552, 6.01, 13.641], [9.561, 7.793, 17.329], [4.704, 2.135, 18.413], [0.057, 8.881, 16.3], [0.484, 7.859, 11.059]]}, "run_times": ["melt and quench of 2 cells with the learned potential PET-MAD, 64 runs (171 atoms): 2,475 to 5,397 s each on 4 vCPUs (AMD EPYC, Intel Xeon).", "r²SCAN relaxation, 128 runs (171 atoms): 139 to 2,448 s each on 16 vCPUs (AMD EPYC, Intel Xeon).", "HSE06 single point, 4 runs (171 atoms): 484 to 1,053 s each on 16 vCPUs (AMD EPYC, Intel Xeon)."]}